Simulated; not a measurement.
{"formula": "Ni2TaGa", "space_group": "P6_3/mmc", "property": "Bader charges", "method": {"name": "r²SCAN, with Bader's analysis of the density", "program": "our DFT code", "known_error": "In our tests on over 100 crystals, our DFT code's and VASP's mean charges of an element differed by 0.01 e in the median, and by about 0.3 e at most, in perchlorates, where our DFT code's match a calculation with all the electrons."}, "notes": ["A Bader charge is not an oxidation state: in a salt it's usually smaller, and in an alloy it also counts how the atoms share the space.", "Our own script averages the atoms' charges, and gives any maximum of the density on a bond between two like atoms of a non-metal or metalloid to those atoms.", "Electrons between the atoms, as in an electride, count as an atom's unless the density has a maximum there.", "The values leave out spin–orbit coupling."], "caution": "The crystal's structure or ground state is in some doubt; see the notes after the results.", "structure": {"cell": {"a": 4, "c": 7.663}, "sites": [["Ni", "4f", "1/3", "2/3", 0.5878], ["Ta", "2c", "1/3", "2/3", 0.25], ["Ga", "2a", 0, 0, 0]], "relaxed_in": "r²SCAN", "starting_structure": "a calculated one from the Alexandria database"}, "values": {"mean_charges_e": {"Ni": -0.76, "Ta": 1.38, "Ga": 0.14}, "mean_basin_volumes_Å3": {"Ni": 13.0, "Ta": 14.0, "Ga": 13.0}}, "ground_state": {"method": "r²SCAN", "program": "our DFT code", "energy_above_hull_meV_per_atom": 0, "magnetic_order": "ferromagnetic", "kind_of_order_is_decided_in_this_method": false}, "notes_on_the_results": {"notes": ["The remaining notes are on the crystal's structure and ground state.", "The magnetic order is undecided, since the lowest states are too close to rank with confidence. DFT often gives a metal weak moments that the real one lacks, so this one's may not be real."]}, "run_times": {"this_property": ["Our DFT code, r²SCAN single point with Bader charges (8 atoms, 1,008 k-points, spin-polarised): 81 s on 4 vCPUs (AMD EPYC)."]}}